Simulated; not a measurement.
{"formula": "SrMgZn10", "space_group": "Pmmm", "property": "electric field gradients and quadrupole couplings", "method": {"name": "r²SCAN", "program": "dft", "known_error": "In our tests on 74 crystals, 83 quadrupole couplings of various elements lay typically 10% from the measured ones, and within 25% four times in five, though small ones can be far off."}, "notes": ["The gradients are for atoms at rest. Vzz is the tensor's principal value of largest size. A coupling is the size of eQVzz/h, for the isotope's tabulated quadrupole moment Q (Stone, IAEA, INDC(NDS)-0833, 2021). A site's number counts its element's sites in the structure's order."], "caution": "Some of these results are doubtful; see the notes after them.", "values": {"sites": {"Sr": {"Vzz_1e21_V_per_m2": null}, "Mg": {"Vzz_1e21_V_per_m2": 1.01, "asymmetry": 0.23, "isotope": "25Mg", "quadrupole_coupling_size_MHz": 4.87, "highest_NQR_line_MHz": 1.45}, "Zn1": {"Vzz_1e21_V_per_m2": 5.56, "asymmetry": 0.34, "Vzz_axis": "along b", "isotope": "67Zn", "quadrupole_coupling_size_MHz": 16.4, "highest_NQR_line_MHz": 4.81}, "Zn2": {"Vzz_1e21_V_per_m2": -1.35, "asymmetry": 0.05, "Vzz_axis": "along b", "isotope": "67Zn", "quadrupole_coupling_size_MHz": 3.97, "highest_NQR_line_MHz": 1.19}, "Zn3": {"Vzz_1e21_V_per_m2": -2.59, "asymmetry": 0.86, "Vzz_axis": "along a", "isotope": "67Zn", "quadrupole_coupling_size_MHz": 7.63, "highest_NQR_line_MHz": 2.07}, "Zn4": {"Vzz_1e21_V_per_m2": -3.89, "asymmetry": 0.6, "Vzz_axis": "along a", "isotope": "67Zn", "quadrupole_coupling_size_MHz": 11.5, "highest_NQR_line_MHz": 3.24}, "Zn5": {"Vzz_1e21_V_per_m2": 1.84, "asymmetry": 0.76, "Vzz_axis": "at 86° to its shortest bond (to Zn)", "isotope": "67Zn", "quadrupole_coupling_size_MHz": 5.44, "highest_NQR_line_MHz": 1.5}}}, "structure": {"cell": {"a": 4.236, "b": 5.217, "c": 9.279}, "sites": [["Sr", "1a", 0, 0, 0], ["Mg", "1g", 0, 0.5, 0.5], ["Zn", "1d", 0.5, 0, 0.5], ["Zn", "1f", 0.5, 0.5, 0], ["Zn", "2q", 0, 0, 0.3485], ["Zn", "2r", 0, 0.5, 0.1932], ["Zn", "4v", 0.5, 0.2479, 0.25]], "relaxed_in": "r²SCAN", "starting_structure": "a calculated one from the Alexandria database"}, "ground_state": {"method": "r²SCAN", "program": "dft", "energy_above_hull_meV_per_atom": 87, "magnetic_order": "none"}, "notes_on_the_results": {"notes": ["In 10²¹ V/m², Vzz comes out as −0.53 (asymmetry 0.47) at Sr. That isn't given as a value, since it changes much with the k-points.", "At Zn5, a coarser mesh of k-points changes the gradient by 9%.", "At Mg, a coarser mesh of k-points may change the gradient by up to a quarter, or by 0.04 × 10²¹ V/m² where it is small.", "Where the asymmetry is near 1, Vzz's sign and axis say little."]}, "run_times": {"this_property": ["r²SCAN single point with electric field gradients (12 atoms, 880 k-points): 22 s on 16 vCPUs (AMD EPYC).", "r²SCAN single point with electric field gradients (12 atoms, 432 k-points): 21 s on 4 vCPUs (AMD EPYC).", "Together these used 7.3 vCPU-minutes."]}}